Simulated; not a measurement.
{"formula": "SrCa2AgN", "space_group": "P4/mmm", "property": "plasma frequency and Fermi velocity", "method": {"name": "r²SCAN+rVV10", "program": "The DFT code and BoltzTraP2 26.3.1", "known_error": "In our tests on 28 metals, its plasma frequencies missed the measured ones by 13% in the median and were mostly too high, most of all in the magnets Fe and FeSn, at 1.7 and 2.6 times the measured."}, "notes": ["BoltzTraP2 interpolated the bands from 405 irreducible k-points. The sums over the Fermi surface are at 300 K, without spin–orbit coupling. The plasma frequency is Drude's, unscreened. All electrons are taken to have one mean free path λ, which isn't calculated. Correlations that make electrons heavier are left out."], "structure": {"cell": {"a": 4.831, "c": 5.24}, "sites": [["Sr", "1a", 0, 0, 0], ["Ca", "2e", 0, 0.5, 0.5], ["Ag", "1c", 0.5, 0.5, 0], ["N", "1b", 0, 0, 0.5]], "relaxed_in": "r²SCAN+rVV10", "starting_structure": "a calculated one from the Alexandria database"}, "values": {"plasma_frequency_eV": 3.48, "rms_fermi_velocity_1e5_m_per_s": 4.65, "resistivity_times_mean_free_path_1e-16_ohm_m2": 20.8, "lowest_plasma_frequency_eV": 3.43, "highest_plasma_frequency_eV": 3.58, "resistivity_times_mean_free_path_along_best_axis_1e-16_ohm_m2": 19.5, "resistivity_times_mean_free_path_along_worst_axis_1e-16_ohm_m2": 21.5}, "ground_state": {"method": "r²SCAN+rVV10", "program": "dft", "energy_above_hull_meV_per_atom": 92, "magnetic_order": "none"}, "notes_on_the_results": {"notes": ["The plasma frequency is 3.43 eV in the ab plane and 3.58 along c, with a root mean square of 3.48. On their own k-mesh, these sums have 0.52 states per eV and atom at the Fermi level.", "The resistivity times λ is 21.5 × 10⁻¹⁶ Ω m² in the ab plane and 19.5 along c, with a harmonic mean of 20.8."]}, "run_times": {"this_property": ["r²SCAN+rVV10 single point with band energies, 2 runs (5 atoms, 360 k-points): 6 s (bands at 168 k-points) and 22 s (bands at 70 k-points) on 4 vCPUs.", "r²SCAN+rVV10 single point with band energies, 3 runs (5 atoms, 360 k-points): from 8 s (bands at 320 k-points) to 10 s (bands at 405 k-points) on 16 vCPUs, summing to 27 s.", "BoltzTraP2, band interpolation and Boltzmann transport, 3 runs (5 atoms, 3 bands): from 7 s (70 irreducible k-points) to 8 s (405 irreducible k-points) on 4 vCPUs (AMD EPYC), summing to 22 s.", "Together these used 11 vCPU-minutes."]}}